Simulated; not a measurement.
{"material": "amorphous La₃₂Zr₂₉Mg₂₁Hf₁₈ oxide", "nominal_atomic_percent": {"Hf": 6.84, "La": 12.17, "Mg": 7.98, "O": 61.98, "Zr": 11.03}, "how_its_cells_were_made": "The learned potential PET-MAD-S 1.6 cooled 6 melts of about 100 atoms (starting temperature 3900 to 4500 K) at 86 to 99 K/ps, with its pressure corrected to DFT's, to 45% of their starting temperature, and then to 300 K in a few ps. VASP, in r²SCAN+rVV10 without spin, then relaxed each glass's atoms and volume at 0 K. Springs kept the hot anions from pairing. So fast a quench leaves more disorder than a real glass has, and the composition may really crystallise or unmix.", "cell": "Number 5 of 6. One cell's values scatter about the glass's.", "atoms_in_the_cell": {"Hf": 6, "La": 12, "Mg": 8, "O": 60, "Zr": 11}, "structure": {"method": "A learned potential's quench, last relaxed in r²SCAN+rVV10 by our DFT code.", "cubic_cell_side_angstrom": 11.015, "positions_angstrom": {"Hf": [[6.28, 4.86, 7.01], [0.81, 0.39, 7.78], [10.79, 0.23, 4.44], [6.89, 6.95, 1.49], [8.0, 4.64, 4.01], [8.14, 9.88, 6.11]], "La": [[9.64, 6.11, 7.15], [1.38, 8.6, 5.96], [8.73, 4.86, 10.48], [1.67, 8.95, 2.03], [9.12, 2.31, 6.85], [4.88, 8.2, 4.71], [2.5, 2.38, 1.82], [5.16, 6.68, 9.83], [2.92, 5.89, 7.1], [1.12, 5.53, 3.91], [6.09, 2.76, 1.44], [9.1, 7.94, 3.77]], "Mg": [[4.19, 10.53, 7.16], [3.51, 3.7, 9.64], [4.43, 0.19, 3.28], [9.68, 9.01, 8.32], [4.47, 4.32, 4.34], [1.88, 9.07, 9.59], [3.76, 5.79, 1.66], [4.92, 9.21, 1.32]], "O": [[9.74, 5.7, 4.2], [2.66, 4.15, 5.26], [3.71, 1.85, 4.08], [6.39, 0.9, 3.2], [4.71, 4.68, 8.31], [9.2, 9.96, 10.1], [6.64, 2.87, 7.19], [10.24, 2.71, 0.18], [2.19, 2.29, 10.41], [1.53, 0.3, 5.71], [7.57, 2.73, 10.47], [7.21, 8.5, 5.12], [7.94, 0.85, 8.8], [1.89, 4.66, 8.86], [0.75, 3.74, 2.49], [7.04, 6.22, 3.39], [6.51, 5.28, 0.43], [3.77, 9.45, 2.87], [1.93, 6.52, 1.69], [9.68, 8.43, 6.28], [9.82, 3.95, 8.42], [5.0, 10.68, 5.26], [5.05, 5.76, 5.72], [1.18, 2.4, 7.36], [4.26, 0.83, 1.33], [8.37, 3.59, 2.35], [9.63, 7.2, 9.23], [4.18, 4.09, 2.43], [7.13, 0.18, 0.35], [7.16, 5.87, 8.4], [6.67, 8.93, 2.35], [9.21, 0.9, 1.62], [7.25, 8.08, 10.72], [4.24, 1.82, 6.74], [2.64, 7.19, 4.43], [8.15, 4.61, 6.05], [9.92, 2.18, 4.46], [8.92, 6.61, 1.23], [0.76, 6.32, 6.31], [6.26, 3.45, 4.44], [9.39, 9.21, 1.81], [3.66, 8.62, 6.68], [0.7, 1.0, 2.81], [0.33, 9.29, 3.98], [4.88, 7.26, 1.22], [7.64, 9.29, 7.95], [2.41, 10.18, 0.15], [3.49, 5.22, 10.88], [7.47, 0.77, 6.0], [4.96, 9.51, 10.42], [0.63, 8.06, 10.97], [0.1, 4.97, 10.65], [2.76, 7.31, 9.24], [10.09, 0.11, 6.52], [8.9, 10.44, 4.13], [4.83, 2.35, 10.28], [0.57, 9.42, 8.18], [5.41, 0.19, 8.72], [2.69, 10.94, 8.52], [10.63, 1.26, 9.11]], "Zr": [[10.17, 2.55, 2.36], [2.59, 2.18, 5.78], [9.6, 8.18, 0.06], [5.83, 1.55, 5.29], [7.79, 10.64, 2.34], [1.66, 6.17, 10.61], [6.3, 2.0, 8.95], [9.06, 1.11, 10.55], [3.79, 0.35, 10.32], [0.53, 3.25, 9.47], [6.92, 9.92, 9.73]]}}, "density": {"method": "The volume that VASP's r²SCAN+rVV10 gave after the learned potential's quench.", "known_error": "It was 4% from the measured density (root mean square) in 45 oxide glasses and dense films.", "g_per_cm3": 6.08}, "thermal_conductivity": {"method": "Calculated by the harmonic theory of Allen and Feldman, in r²SCAN+rVV10 without spin, by our plane-wave PAW DFT code. That relaxed the cell's atoms again at its volume, to 0.003 eV/Å, and found its force constants by perturbation theory, at 500 eV and Γ. They were interpolated to 4×4×4 wavevectors, with the long-ranged forces of the Born charges. A mode's diffusivity sums its couplings to the others by the heat flux, and we gave that sum's delta function a Gaussian's standard deviation of 1.1 meV, which is four spacings of the lower half of the modes. The modes have Bose–Einstein statistics, and the structure is frozen at every temperature. Anharmonicity, the long free paths of sound waves, any electrons' heat and a film's interfaces are left out.", "known_error": "It usually reads low, and it failed its check on films. For about 55 bulk oxide glasses at room temperature, it gave a median 0.8 of the measured value, and 0.65 to 1.1 for eight in ten. About a quarter of those were measured as diffusivities, which we multiplied by our own heat capacities. For 19 oxide and nitride films the median was 0.8 too, but that range was 0.5 to 1.6, and it predicted the changes between one laboratory's films no better than assuming none. In–Zn and In–Ga–Zn oxides read 0.45 to 0.75, and no oxide of Hf or Zr could be checked. Other temperatures are nearly unchecked, and the cold values can be much lower still, as Si₃N₄'s was at 100 K.", "cautions": ["Some of these results are doubtful; see the notes after them."], "at_300_k_w_per_m_k": 0.816, "along_x_y_and_z_at_300_k_w_per_m_k": [0.851, 0.815, 0.783], "by_temperature_w_per_m_k": {"100 K": 0.409, "150 K": 0.571, "200 K": 0.685, "250 K": 0.763, "300 K": 0.816, "400 K": 0.88, "500 K": 0.915, "600 K": 0.935}, "notes_on_the_results": {"cautions": ["In this cell, some interpolated modes away from Γ are imaginary, and are left out."]}}, "dielectric_response": {"method": "Perturbation theory in r²SCAN+rVV10 by our DFT code, on a shifted 2×2×2 mesh, with the ions' part from the harmonic modes at Γ. One soft mode can dominate that part in a cell.", "known_error": "These weren't themselves checked against measurements. In 356 oxide cells both constants were a median 2% above those of a method in VASP, whose static constant erred by about 25% against measured oxides. That one was 1.6 to 1.8 times too high for five of nine films with much La or Zr, and only 0.4 to 0.6 of the four highest measured constants, those of Nb₂O₅, SrTa₂O₆, LaLuO₃ and a bismuth borate.", "electronic_dielectric_constant": 4.18, "static_dielectric_constant": 27.8, "mean_born_charges_e": {"Hf": 4.76, "La": 4.18, "Mg": 2.02, "O": -2.48, "Zr": 4.91}}, "run_times": ["r²SCAN+rVV10 relaxation, perturbation theory with a field and Allen–Feldman sums in our DFT code (97 atoms): 890 s on 16 vCPUs (AMD EPYC)."]}